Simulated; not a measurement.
{"formula": "Co3TeO6", "space_group": "C2/c", "property": "relaxed structure and formation energy", "method": {"name": "r²SCAN+U (U = 2.3 eV on Co)", "program": "dft", "known_error": "On oxides and halides with a U in our tests, it missed measured formation enthalpies by 0.03 eV per atom and volumes by 1% on average. Its competing phases and elements may have used any of our builds. Put on one zero, their energies agreed within 0.13 meV per atom in nine of ten, but about one magnetic run in fifty ended in another state."}, "notes": ["A learned potential took the relaxation's first steps, and DFT finished it. No distortion of lower symmetry was looked for, except any that an order of spins or orbitals brings, so the crystal may be unstable against one.", "The values with spin–orbit coupling rest on a further run, with no atom moved and the spins started along c. All the others leave it out.", "The hull is built from a list of measured and predicted phases of these elements, in the same method. Most of those were relaxed by a learned potential and then loosely by DFT, which in a few left the potential's cell as it was.", "The energies of the metals with a U, and of O₂, F₂ and Cl₂, each have a shift that is fitted to measured formation enthalpies.", "A label such as Co1 counts that element's sites, in the structure's order.", "The formation energy is relative to Co's fitted energy, trigonal Te and O₂'s fitted energy.", "In our tests on oxides, the gap in r²SCAN with a U missed measured ones by 0.5 eV on average, and was about as often too wide as too narrow.", "r²SCAN+U can choose the wrong magnetic order, or give one to a crystal that really has none."], "caution": "Some of these results are doubtful; see the notes after them.", "structure": {"cell": {"a": 14.821, "b": 8.857, "c": 10.382, "beta": 95.03}, "sites": [["Co", "4e", 0, 0.1893, 0.25], ["Co", "8f", 0.0247, 0.3456, 0.5379], ["Co", "8f", 0.1398, 0.1446, 0.7687], ["Co", "8f", 0.1637, 0.2929, 0.0544], ["Co", "8f", 0.2038, 0.1381, 0.4261], ["Te", "4a", 0, 0, 0], ["Te", "8f", 0.1617, 0.4996, 0.3006], ["O", "8f", 0.0705, 0.015, 0.1627], ["O", "8f", 0.0728, 0.1602, 0.9336], ["O", "8f", 0.0728, 0.1646, 0.4386], ["O", "8f", 0.0808, 0.486, 0.9377], ["O", "8f", 0.0936, 0.346, 0.2027], ["O", "8f", 0.1038, 0.3422, 0.6968], ["O", "8f", 0.2271, 0.338, 0.8901], ["O", "8f", 0.2372, 0.3506, 0.3955], ["O", "8f", 0.2493, 0.4733, 0.1698]], "relaxed_in": "r²SCAN+U (U = 2.3 eV on Co)", "before_relaxation": {"source": "a measured one from the Crystallography Open Database", "space_group": "C2/c", "cell": {"a": 14.817, "b": 8.851, "c": 10.363, "beta": 94.9}, "sites": [["Co", "4e", 0, 0.1878, 0.25], ["Co", "8f", 0.0231, 0.3454, 0.54], ["Co", "8f", 0.1417, 0.146, 0.7664], ["Co", "8f", 0.1647, 0.2935, 0.055], ["Co", "8f", 0.2032, 0.1366, 0.4276], ["Te", "4a", 0, 0, 0], ["Te", "8f", 0.1614, 0.4985, 0.3004], ["O", "8f", 0.0707, 0.0144, 0.1623], ["O", "8f", 0.0731, 0.1591, 0.9338], ["O", "8f", 0.0726, 0.1649, 0.4389], ["O", "8f", 0.0818, 0.4883, 0.9377], ["O", "8f", 0.0935, 0.345, 0.2024], ["O", "8f", 0.103, 0.3446, 0.698], ["O", "8f", 0.2272, 0.3389, 0.8887], ["O", "8f", 0.2377, 0.3503, 0.3932], ["O", "8f", 0.2484, 0.4733, 0.1687]]}}, "values": {"formation_energy_eV_per_atom": -1.3, "energy_above_hull_meV_per_atom": 0, "band_gap_eV": 1.9, "gap_is_direct": true, "least_direct_gap_eV": 1.9, "density_g_per_cm3": 5.88, "volume_Å3_per_atom": 11.31, "magnetic_order": "antiferromagnetic", "kind_of_order_is_decided_in_this_method": true, "net_moment_μB_per_formula_unit": 0.0, "formation_energy_with_spin_orbit_eV_per_atom": -1.292, "band_gap_with_spin_orbit_eV": 1.9, "dimensions_of_bonding": 3, "is_polar": false, "nearest_neighbours_Å": {"Te–O": 1.91, "Co–O": 1.93}, "neighbours": {"Co1": "6 O (2 at 2.05, 2 at 2.11 and 2 at 2.16 Å) [CoO₆ octahedron, angles 76 to 98°]", "Co2": "5 O at 1.94 to 2.22 Å [CoO₅ square pyramid]", "Co3": "6 O (4 at 1.96 to 2.06 and 2 at 2.43 to 2.60 Å) [CoO₆ octahedron, uneven bonds, angles 67 to 108°]", "Co4": "6 O at 1.99 to 2.37 Å [CoO₆ octahedron, uneven bonds, angles 72 to 112°]", "Co5": "4 O (1 at 1.93, 1 at 1.97 and 2 at 1.98 Å) [CoO₄, with angles of 90 to 122°]", "Te1 and Te2": "6 O at 1.91 to 1.97 Å [TeO₆ octahedron, angles 83 to 96°]", "O1, O5 and O6": "1 Te at 1.91 to 1.93 Å and 2 Co at 1.94 to 2.11 Å", "O2 and O3": "1 Te at 1.94 to 1.95 Å and 3 Co at 1.97 to 2.22 Å", "O4, O7 and O8": "1 Te at 1.93 to 1.94 Å and 3 Co (2 at 1.98 to 2.06 and 1 at 2.37 to 2.60 Å)", "O9": "3 Co (1 at 1.93, 1 at 2.01 and 1 at 2.31 Å) and 1 Te at 1.97 Å"}, "shortest_distances_of_other_pairs_Å": {"Co–Co": 2.79}, "lowest_mixture_of_other_formulas": [{"formula": "Co3O4", "space_group": "Fd-3m", "share_of_atoms": 0.525, "formation_energy_eV_per_atom": -1.309, "structure_is_from": "the Materials Project"}, {"formula": "Co2Te3O8", "space_group": "C2/c", "share_of_atoms": 0.325, "formation_energy_eV_per_atom": -1.256, "structure_is_from": "the Materials Project"}, {"formula": "CoTeO4", "space_group": "P2_1/c", "share_of_atoms": 0.15, "formation_energy_eV_per_atom": -1.258, "structure_is_from": "the Materials Project"}], "energy_above_that_mixture_meV_per_atom": -16}, "measured": ["Measured at 292 K: a = 14.817 Å, b = 8.851 Å, c = 10.363 Å and β = 94.90° (Becker et al., Acta Crystallographica C, 2006; COD 2015468). The relaxed volume is 0.3% larger. In the measured cell, the relaxed fractional coordinates put every atom within 0.04 Å of its measured place.", "The measured magnetic order is antiferromagnetic, at low temperature (quoted by Kim et al., Physical Review Letters, 2015).", "The measured Néel temperature is 26 K, by neutron diffraction, on a single crystal (quoted by Lynn et al., Journal of Research of the National Institute of Standards and Technology, 2012).", "A real order can be non-collinear, or repeat over a longer distance than any of the few arrangements that are calculated.", "Measured: volume 11.28 Å³/atom (292 K, diffraction)."], "notes_on_the_results": {"notes": ["Through its 4 to 6 O, each Co shares edges with 0 to 4 Co and 0 to 2 Te, and corners with 3 to 8 Co (Co–O–Co 102 to 122°) and 2 to 4 Te. Through its 6 O, each Te shares edges with 4 Co, and corners with 8 Co.", "Another structure of this formula, one built by analogy with a form of Ni₃TeO₆, in space group R3, lies 7 meV per atom above the crystal.", "The relaxed crystal is itself among the listed phases, one from the Materials Project, and the Materials Project or the COD lists a sample in its space group.", "Occupations of the d shells' natural orbitals, out of 1 for each spin, with U = 2.3 eV on Co: Co1, majority 1.00 × 3, 0.99 × 2 and minority 0.99 × 2, 0.13, 0.10, 0.05; Co2, majority 1.00 × 2, 0.99 × 3 and minority 0.99 × 2, 0.12, 0.10, 0.06; Co3, majority 1.00 × 3, 0.99 × 2 and minority 0.99 × 2, 0.12, 0.09, 0.07; Co4, majority 1.00 × 3, 0.99 × 2 and minority 0.99 × 2, 0.13, 0.09, 0.05. Other sites are left out.", "The electrons with a U may settle in several states, and this is the lowest that a search found in this cell.", "The band gap is direct, at Γ. The valence bands are as high at the zone-boundary point k = (0, 0, 0.5), to within 0.01 eV. Here k is in the reciprocal axes of the conventional cell."]}, "run_times": {"relaxation_and_ground_state": ["The learned potential PET-OMat, first guess at the structure, which DFT may not use (60 atoms): 10 s on 4 vCPUs (AMD EPYC).", "r²SCAN+U single point, 29 runs: from 11 s (60 atoms, 16 k-points, light settings) to 1.8 min (60 atoms, 16 k-points, spin-polarised, light settings) on 16 vCPUs, summing to 22 min.", "r²SCAN+U single point, 48 runs (spin-polarised): from 41 s to 15 min (both of those: 60 atoms, 16 k-points, light settings) on 4 vCPUs, summing to 2.3 h.", "r²SCAN+U single point, 4 runs (spin-polarised): from 5 s (60 atoms, 16 k-points, light settings) to 8 s (60 atoms, 60 k-points) on one H100 GPU, summing to 24 s.", "r²SCAN+U search for the lowest filling of the orbitals (60 atoms, 6 k-points, spin-polarised, light settings): 5.6 min on 16 vCPUs (AMD EPYC).", "r²SCAN+U search for the lowest filling of the orbitals (60 atoms, 6 k-points, spin-polarised, light settings): 13 min on 4 vCPUs (Intel Xeon Platinum 8124M).", "r²SCAN+U relaxation, 3 runs (60 atoms, spin-polarised): from 67 s (18 k-points, 6 steps) to 3.2 min (60 k-points, 5 steps) on 16 vCPUs (AMD EPYC), summing to 5.9 min.", "r²SCAN+U single point with band energies, 3 runs (60 atoms, spin-polarised): from 43 s (16 k-points, bands at 9 k-points) to 3.9 min (60 k-points, bands at 49 k-points) on 16 vCPUs (AMD EPYC), summing to 5.5 min.", "r²SCAN+U+SOC single point with band energies (60 atoms, 16 k-points, bands at 9 k-points): 5.1 min on 16 vCPUs (Intel Xeon).", "Together these used 22 vCPU-hours and 24 s of an H100."]}}